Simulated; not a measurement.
{"formula": "MgNb2S4", "space_group": "Pnnm", "property": "band gap under pressure", "method": {"name": "r²SCAN, from cells of slightly less and more volume with the shape and atoms relaxed, at 0 K", "program": "dft", "known_error": "In our tests of r²SCAN on nine mostly stiff crystals without moments, the gap's dE/d ln V was on average 1.0 eV from the measured one and its dE/dP 7 meV per GPa, though a soft crystal's error per GPa can be many times that."}, "caution": "Some of these results are doubtful; see the notes after them.", "values": {"gap_slope_with_pressure_meV_per_GPa": 7.1, "gap_slope_with_log_volume_eV": -0.65, "least_direct_gap_slope_with_log_volume_eV": -0.83, "hydrostatic_bulk_modulus_GPa": 92.2}, "structure": {"cell": {"a": 5.802, "b": 12.895, "c": 3.386}, "sites": [["Mg", "2a", 0, 0, 0], ["Nb", "4g", 0.0077, 0.2519, 0], ["S", "4g", 0.3273, 0.8714, 0], ["S", "4g", 0.3261, 0.6275, 0]], "relaxed_in": "r²SCAN", "starting_structure": "a guess, made by putting other elements into another crystal's structure, and relaxing or resizing it with learned potentials"}, "ground_state": {"method": "r²SCAN", "program": "dft", "energy_above_hull_meV_per_atom": 0, "band_gap_eV": 0.62, "magnetic_order": "none"}, "notes_on_the_results": {"notes": ["With 2% less and more volume (steps of 0.02 in ln V), and the shape and atoms relaxed, the pressure changes by +1.93 and −1.76 GPa, which is a bulk modulus of 92.2 GPa. Each 1% of volume changes a by 0.27%, b by 0.46% and c by 0.28%.", "The r²SCAN gap changes by +11 meV when squeezed and by −15 meV when stretched, so dE/d ln V is −0.65 eV and dE/dP is 7.1 meV per GPa.", "The least direct gap changes by +16 meV when squeezed and by −17 meV when stretched, so its dE/d ln V is −0.83 eV and its dE/dP is 9.0 meV per GPa.", "A slope of under 1 eV in the volume is within the method's error, so even its sign is unsure.", "The remaining notes are on the crystal's structure and ground state.", "At its size, the gap in r²SCAN is typically 20 to 40% too narrow, by our tests, and can be under half the real one."]}, "run_times": {"this_property": ["r²SCAN relaxation in a fixed cell, 6 runs (14 atoms, 160 k-points): from 7 s (1 step) to 15 s (4 steps) on 16 vCPUs (AMD EPYC), summing to 72 s.", "r²SCAN single point with band energies, 3 runs (14 atoms, 100 k-points, bands at 35 k-points): 16 s each on 4 vCPUs (AMD EPYC), summing to 48 s.", "Together these used 22 vCPU-minutes."]}}